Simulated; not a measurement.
{"formula": "LaScSb", "space_group": "I4/mmm", "property": "dilute substitutional solute", "of": {"solute": "Al"}, "method": {"name": "r²SCAN+rVV10 supercell, relaxed in a fixed cell and corrected for its strain", "program": "dft", "known_error": "In pure non-magnetic metals, plain r²SCAN missed 22 measured heats of solution by 0.13 eV on average and up to 0.5, 32 changes of volume by 0.6 Å³ and up to 3.8, with transition metals' the worst, and 18 bindings with a vacancy by 0.07 eV and up to 0.2, and all three heats at saturation were 0.3 to 0.7 eV too high; no compound was checked; no magnet was checked in this functional."}, "notes": ["One atom of Al took the place of one of Sb or Sc or La in a ferromagnetic supercell of 54 atoms that repeats every 12.8 Å, and the atoms were relaxed in the fixed cell. Each of three unlike sites was calculated.", "The values leave out spin–orbit coupling.", "The remaining notes are on the crystal's structure and ground state.", "r²SCAN+rVV10 can give a metal moments that are too large, or that the real one lacks, and can choose the wrong order."], "caution": "The crystal's structure or ground state is in some doubt; see the notes after the results.", "values": {"replaces": "Sb", "heat_of_solution_from_its_element_eV": -0.84, "chemical_potential_of_the_replaced_atom_for_that_heat_from_its_element_eV": -3.01, "heat_of_solution_at_saturation_eV": 0.29, "change_of_volume_Å3_per_solute_atom": -1.2}, "structure": {"cell": {"a": 4.483, "c": 17.101}, "sites": [["La", "4e", 0, 0, 0.1767], ["Sc", "4c", 0, 0.5, 0], ["Sb", "4e", 0, 0, 0.3778]], "relaxed_in": "r²SCAN+rVV10", "starting_structure": "a calculated one from the Materials Project"}, "ground_state": {"method": "r²SCAN+rVV10", "program": "dft", "energy_above_hull_meV_per_atom": 0, "magnetic_order": "ferromagnetic"}, "notes_on_the_results": {"notes": ["Its heat of solution on Sb is −0.84 eV, counted from fcc Al (space group Fm-3m), so dissolving it gives off heat. That is for the growth of the host that favours the solute most, with a chemical potential, counted from the element at 0 K, of −3.01 eV for Sb, in equilibrium with elemental Sc and solid La₂Sb from the Materials Project. The heat would be 0.44 eV on Sc and 2.15 eV on La, in the growth that favours each. So those differences needn't be site preferences. The Al prefers the site of Sb to that of Sc by 1.39 eV where the host is grown poorest in Sb, the site of Sb to that of Sc by 1.07 eV where it is poorest in Sc, and the site of Sb to that of Sc by 0.82 eV where it is poorest in La. At saturation the heat on Sb is 0.29 eV, with chemical potentials, counted from the elements at 0 K, of −0.95 eV for Al and −2.82 eV for Sb, in equilibrium with solid Sc₂Al from the Materials Project and solid La₂Sb from the Materials Project. The higher the heat at saturation, the less dissolves.", "With the Al on Sb, relaxing moves the nearest atoms: 4 Sc by 0.05 Å inwards; 5 La by 0.05 Å inwards. The Al ends 0.04 Å off the site, and as nearest neighbours has 4 Sc at 2.99 Å and 5 La at 3.27 to 3.44 Å. By the cell's stress and the host's bulk modulus, each atom of Al would shrink the crystal by 1.2 Å³, or 4% of a mean atom's volume. The Al has next to no moment. It changes the crystal's net moment by −1.09 μB.", "On Sc the Al would change the volume by −7.9 Å³, and has 4 Sc at 3.03 Å and 4 Sb at 3.12 Å. On La it would change the volume by −8.9 Å³, ends 0.53 Å off the site, and has 4 Sb at 3.22 Å and 4 Sc at 3.28 Å.", "No site between the atoms was calculated. Each cell was relaxed again after the Al had been pushed 0.3 Å off its place, so that no symmetry could hold it. That gained no more than 0.02 eV. A lower form may still have been missed. Zero-point motion and the entropy of vibrations are left out.", "The remaining notes are on the crystal's structure and ground state.", "Learned potentials relaxed some other structures of this formula and put them higher, and DFT didn't calculate them, so one may still be lower.", "Spin–orbit coupling takes the ground state's density of states at the Fermi level from 0.70 to 1.00 per eV per atom. So large a change may come from a sharp peak, and is then unreliable."]}, "run_times": {"this_property": ["Choice of a supercell: 3 s on 16 vCPUs (AMD EPYC).", "r²SCAN+rVV10 single point, 6 runs (spin-polarised): from 13 s (6 atoms, 1,125 k-points) to 8.6 min (54 atoms, 5×5×5 k-mesh) on 16 vCPUs (AMD EPYC), summing to 24 min.", "r²SCAN+rVV10 relaxation in a fixed cell, 9 runs (54 atoms, 16 k-points, spin-polarised): from 77 s (4 steps) to 7.9 min (7 steps) on 16 vCPUs (AMD EPYC), summing to 31 min.", "Together these used 15 vCPU-hours.", "Its runs, timed or not, include those on the perfect crystal, but not any shared ones behind its elements' energies and its competing phases."]}}